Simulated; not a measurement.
{"property": "migration barrier of a dopant or an impurity", "host": "Mo", "host_structure": "bcc", "guest": "Sn", "defect": "Sn on a site of Mo, paired with a vacancy of Mo", "definition": "The highest point of the lowest path that was found on which the guest can travel without end in at least one direction, counted from the defect's lowest form (a form is a relaxed local minimum). As for diffusion in equilibrium, the path needn't pass through that form, though a guest that starts there has to get out of it first. Only paths on which the vacancy stays within 4.5 Å of the guest's site count, so the path has any way that the vacancy needs round the guest as well as their exchange. It leaves out the energy to form the vacancy.", "method": "Plane-wave PAW DFT in our DFT code, on the host's r²SCAN lattice, with the supercell fixed and all atoms free. Forms were relaxed from many starts and joined by climbing-image elastic bands, in r²SCAN at 420 eV, in 128 sites with 2×2×2 k-points. In all it took 10 relaxations and 12 bands in r²SCAN. r²SCAN's barrier is from single points on the deciding structures, at 520 eV with 4×4×4 k-points. It has no spin polarisation. There is no zero-point, thermal, spin–orbit or added dispersion term.", "known_errors": "r²SCAN missed 10 measured activation energies of solutes in Cu and Al by 0.23 eV on average (at worst 0.56 too low). No other host was checked. The search can miss a lower form or path. A second one, with other random starts and twice the effort, moved 3 of 97 barriers by over 0.1 eV. VASP, on the same structures, came within 0.02 eV of 18 r²SCAN barriers of closed-shell defects in hosts with a gap, on average, and 0.11 at worst.", "migration_barrier_eV": {"r2SCAN": 1.83}, "r2SCAN_barrier_is_for_travel": "in all three dimensions", "highest_hop_in_which_the_guest_moves": {"top_over_the_lowest_form_eV": {"r2SCAN": 0.6}, "top_over_its_own_lower_end_in_r2SCAN_as_relaxed_eV": 0.6}, "diffusion_by_thermal_vacancies": {"about": "The activation energy is the formation energy, less the binding (positive if they attract), plus the migration barrier, all in r²SCAN.", "r2SCAN_vacancy_formation_eV": 3.07, "r2SCAN_binding_of_the_lowest_pair_eV": 0.7, "r2SCAN_activation_energy_eV": 4.2}, "directions": {"about": "These are r²SCAN's as relaxed, and those by extent count from form A. Directions and planes are in the conventional cell, and stand for their equivalents, which together may span more dimensions than one path does. All but the lowest had a lighter search, and so are upper bounds.", "r2SCAN_barriers_by_extent_of_travel_eV": {"in all three dimensions": 1.76}}, "path": {"about": "Structures and energies here are r²SCAN's as relaxed, before the final single points, and energies count from form A. A letter stands for all of a form's copies by symmetry, and a hop may be taken either way. Up to five of the lowest forms are listed, with those on the path. Other atoms than those named may lie well off their sites.", "forms": {"A": {"r2SCAN_energy_eV": 0.0, "is": "Sn on a site of Mo, with a site of Mo empty 2.7 Å from its own. Nearest to the guest are 10 Mo at 2.75 to 3.01 Å and 3 Mo at 3.30 Å."}, "B": {"r2SCAN_energy_eV": 0.54, "is": "Sn on a site of Mo, with a site of Mo empty 3.1 Å from its own. Nearest to the guest are 8 Mo at 2.79 to 2.83 Å and 5 Mo at 3.13 to 3.20 Å."}, "C": {"r2SCAN_energy_eV": 0.57, "is": "Sn on a site of Mo, with a site of Mo empty 4.5 Å from its own. Nearest to the guest are 8 Mo at 2.80 to 2.81 Å and 6 Mo at 3.12 to 3.15 Å."}}, "hops": [{"hop": 1, "between": ["A", "C"], "largest_moves": "Mo by 2.7 Å", "r2SCAN_energies_along_it_eV": [0.0, 0.49, 1.3, 1.64, 1.76, 1.53, 0.91, 0.57], "is_the_highest": true}, {"hop": 2, "between": ["A", "A"], "largest_moves": "Sn by 2.2 Å", "r2SCAN_energies_along_it_eV": [0.0, 0.32, 0.6, 0.54, 0.15, 0.0]}], "a_sequence_of_hops_that_repeats": [1, 1, 2], "at_the_highest_saddle": "Nearest to the guest are 14 Mo at 2.76 to 3.24 Å."}, "r2SCAN_as_relaxed_by_sites_in_the_supercell_eV": {"128": 1.76}, "structures": {"about": "The cells are the host's r²SCAN ones. The atoms are those within 4.5 Å of the guest, in Å from it, as r²SCAN relaxed them. The saddle needn't lie beside the lowest form.", "space_group": "Im-3m (229)", "conventional_cell_ang": [[3.151, 0.0, 0.0], [0.0, 3.151, 0.0], [0.0, 0.0, 3.151]], "supercell_ang": [[0.0, 12.605, 0.0], [12.605, 0.0, 0.0], [0.0, 0.0, -12.605]], "lowest_form": ["Sn 0.00 0.00 0.00", "Mo 1.47 1.47 1.79", "Mo 1.47 -1.79 -1.47", "Mo -1.79 1.47 -1.47", "Mo -1.76 1.44 1.76", "Mo 1.44 -1.76 1.76", "Mo -1.76 -1.76 -1.44", "Mo 2.99 -0.16 0.16", "Mo -0.16 -0.16 -2.99", "Mo -0.16 2.99 0.16", "Mo -1.74 -1.74 1.74", "Mo -0.16 -0.16 3.29", "Mo -0.16 -3.29 0.16", "Mo -3.29 -0.16 0.16", "Mo 2.99 -0.15 -2.99", "Mo 2.99 2.99 0.15", "Mo -0.15 2.99 -2.99", "Mo 3.00 -3.33 0.16", "Mo 3.00 -0.16 3.33", "Mo -0.16 -3.33 -3.00", "Mo -0.16 3.00 3.33", "Mo -3.33 3.00 0.16", "Mo -3.33 -0.16 -3.00"], "highest_saddle": ["Sn 0.00 0.00 0.00", "Mo 1.52 1.52 1.74", "Mo 1.53 -1.73 -1.53", "Mo -1.73 1.53 -1.53", "Mo -1.70 -1.70 -1.51", "Mo -1.72 1.50 1.70", "Mo 1.50 -1.72 1.70", "Mo -1.69 -1.69 1.69", "Mo -0.09 -0.09 -3.04", "Mo 3.08 -0.17 0.12", "Mo -0.17 3.08 0.12", "Mo 2.09 2.09 -0.90", "Mo -0.10 -0.10 3.22", "Mo -0.10 -3.24 0.09", "Mo -3.24 -0.10 0.09", "Mo 3.05 -0.08 -3.05", "Mo -0.08 3.05 -3.05", "Mo 3.06 -0.10 3.26", "Mo -0.10 3.06 3.26", "Mo -0.10 -3.27 -3.07", "Mo -3.27 -0.10 -3.07"]}, "warnings_in_any_run_including_those_set_aside": {"cutoff_below_recommended": "The cutoff of 420 eV is below the recommended 500 eV.", "neb_electronic_states": "The barrier may be based on energies from two different electronic states."}, "run_times": ["a stretch of the search, which is many r²SCAN relaxations and elastic bands, in our DFT code, 2 runs (127 atoms): 4,290 to 6,055 s each on 32 vCPUs (AMD EPYC).", "r²SCAN single point, at the higher cutoff and on the finer mesh, in our DFT code, 4 runs (127 atoms): 898 to 1,038 s each on 16 vCPUs (AMD EPYC).", "r²SCAN relaxation and single point of a cell without the pair, in our DFT code, 3 runs (127 to 128 atoms): 394 to 1,106 s each on 16 vCPUs (AMD EPYC).", "r²SCAN relaxation and single point of a cell without the pair, in our DFT code, 2 runs (127 to 128 atoms): 544 to 641 s each on 32 vCPUs (AMD EPYC)."]}